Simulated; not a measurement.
{"formula": "C8H18N2NiS2", "space_group": "Pc", "property": "Bader charges", "method": {"name": "r²SCAN+rVV10, with Bader's analysis of the density", "program": "our DFT code", "known_error": "In our tests on over 100 crystals, our DFT code's and VASP's mean charges of an element differed by 0.01 e in the median, and by about 0.3 e at most, in perchlorates, where our DFT code's match a calculation with all the electrons."}, "notes": ["Sites are numbered by element in the order of the structure's list, and are given only where an element's atoms differ by 0.05 e or more.", "A Bader charge is not an oxidation state: in a salt it's usually smaller, and in an alloy it also counts how the atoms share the space.", "Our own script averages the atoms' charges, and gives any maximum of the density on a bond between two like atoms of a non-metal or metalloid to those atoms."], "caution": "The crystal's structure or ground state is in some doubt; see the notes after the results.", "structure": {"cell": {"a": 8.555, "b": 9.106, "c": 7.562, "beta": 113.86}, "sites": [["N", "2a", 0, 0.2301, 0], ["N", "2a", 0.3355, 0.2296, 0.2364], ["H", "2a", 0.0114, -0.0029, 0.0222], ["H", "2a", 0.055, 0.3618, 0.2455], ["H", "2a", 0.2066, 0.0506, 0.2919], ["H", "2a", 0.2645, 0.1883, 0.4724], ["H", "2a", 0.2913, 0.4505, 0.2937], ["H", "2a", 0.4262, 0.0206, 0.2153], ["H", "2a", 0.4658, 0.3634, 0.4819], ["H", "2a", 0.4821, 0.4222, 0.2637], ["H", "2a", 0.5554, 0.1168, 0.427], ["H", "2a", 0.6659, 0.0933, 0.1527], ["H", "2a", 0.6737, 0.2714, 0.247], ["H", "2a", 0.7556, 0.3317, 0.9056], ["H", "2a", 0.7652, 0.2469, 0.6044], ["H", "2a", 0.7891, 0.4383, 0.6045], ["H", "2a", 0.8019, 0.074, 0.941], ["H", "2a", 0.9119, 0.0672, 0.7846], ["H", "2a", 0.9354, 0.4504, 0.9503], ["H", "2a", 0.9462, 0.1982, 0.2501], ["Ni", "2a", 0.2089, 0.2541, 0.9608], ["C", "2a", 0.0456, 0.2447, 0.211], ["C", "2a", 0.2157, 0.1694, 0.3161], ["C", "2a", 0.398, 0.3753, 0.3247], ["C", "2a", 0.4801, 0.1282, 0.2702], ["C", "2a", 0.5871, 0.1833, 0.1664], ["C", "2a", 0.85, 0.3374, 0.6788], ["C", "2a", 0.8767, 0.3455, 0.8884], ["C", "2a", 0.9271, 0.0829, 0.9332], ["S", "2a", 0.058, 0.3137, 0.6648], ["S", "2a", 0.4458, 0.2486, 0.9241]], "relaxed_in": "r²SCAN+rVV10", "starting_structure": "a measured one from the Crystallography Open Database"}, "values": {"mean_charges_e": {"N": -1.04, "H": 0.04, "Ni": 0.67, "C": 0.19, "S": -0.42}, "charges_of_unlike_sites_e": {"H1": 0.06, "H2": 0.06, "H3": 0.05, "H4": 0.06, "H5": 0.08, "H6": 0.06, "H7": 0.02, "H8": 0.05, "H9": 0.0, "H10": 0.01, "H11": 0.02, "H12": 0.04, "H13": 0.01, "H14": 0.03, "H15": 0.02, "H16": 0.04, "H17": 0.06, "H18": 0.04, "C1": 0.29, "C2": 0.28, "C3": 0.26, "C4": 0.32, "C5": -0.08, "C6": -0.08, "C7": 0.29, "C8": 0.26}, "mean_basin_volumes_Å3": {"N": 7.9, "H": 6.4, "Ni": 13.9, "C": 8.2, "S": 28.6}}, "ground_state": {"method": "r²SCAN+rVV10", "program": "our DFT code", "energy_above_hull_meV_per_atom": 135, "magnetic_order": "none"}, "notes_on_the_results": {"notes": ["The remaining notes are on the crystal's structure and ground state.", "Its volume ends 7% smaller than in the measured structure from which it began. The calculation leaves out thermal and zero-point expansion.", "In our tests on crystals of molecules, so narrow a gap in r²SCAN+rVV10 was typically 40 to 50% narrower than HSE06's."]}, "run_times": {"this_property": ["Our DFT code, r²SCAN+rVV10 single point with Bader charges (62 atoms, 72 k-points): 42 s on 16 vCPUs (AMD EPYC)."]}}